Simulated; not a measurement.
{"formula": "Sc2Sb", "space_group": "P4/nmm", "property": "orbital make-up of the electronic states", "method": {"name": "r²SCAN, with Löwdin's projections of the states", "program": "our DFT code", "known_error": "In our tests on 61 crystals, our DFT code and VASP agreed within 0.05 eV on a centre and 1 point on a share nine times in ten, but another choice of orbitals often changes a share by 10 to 60% of itself, and typically moves a centre by 0.1 eV, or by 0.3 for an early metal's d and 0.7 for a metal's p."}, "notes": ["Our DFT code projects the states on free atoms' orbitals, made orthogonal by Löwdin's method, and our own script averages over energy, so counts and shares are approximate.", "A shell's centre is the mean energy of the middle 80% of its filled states, over all its element's atoms, and its marks are the means around their 10% and 90% points. Its count includes its share of the bonds, so a formally empty shell has one too.", "Energies are from the Fermi level, and states are counted down to −17 eV. A shell may have gaps between its marks, so its centre is a mean and needn't be a level. Weight in a distant band can pull a mark far out, and the centre too.", "Densities of states are of both spins, and are converged to about 5%, except beside narrow peaks and in dips. Those at the Fermi level are averaged over about 0.1 eV, so beside a steep edge they take in its tail.", "The rest of the states lies in shells that aren't named, such as most elements' outer s, or in no orbital, as between the atoms. Most metals' empty p shells aren't projected on, so their neighbours' counts and shares take in part of that weight.", "The d shell of Sc is wide enough to take in part of the neighbours' states, so its weight in the filled states and at the Fermi level can be too high.", "These states are calculated without spin–orbit coupling, which would split Sb 5p.", "The remaining notes are on the crystal's structure and ground state.", "r²SCAN can give a metal moments that are too large, or that the real one lacks, and can choose the wrong order."], "caution": "The crystal's structure or ground state is in some doubt; see the notes after the results.", "values": {"filled_shells": {"Sc 3d": {"electrons_per_atom": 2.0, "centre_eV": -1.55, "lower_mark_eV": -4.9, "upper_mark_eV": -0.2}, "Sb 5s": {"electrons_per_atom": 1.5, "centre_eV": -10.11, "lower_mark_eV": -10.6, "upper_mark_eV": -8.8}, "Sb 5p": {"electrons_per_atom": 4.0, "centre_eV": -3.38, "lower_mark_eV": -4.7, "upper_mark_eV": -2.1}}, "states_at_the_fermi_level_per_eV_per_atom": 0.62, "mean_states_per_eV_per_atom_in_ranges_from_the_fermi_level": {"−1.5 to 0 eV": 0.67, "−0.3 to 0 eV": 0.65, "0 to 0.3 eV": 0.63, "0 to 1.5 eV": 0.95}, "shares_at_the_fermi_level_percent": {"Sc 3d": 89, "Sb 5p": 3, "the rest": 8}, "states_at_the_fermi_level_per_eV_per_atom_of_its_element": {"Sc 3d": 0.83, "Sb 5s": 0.004, "Sb 5p": 0.059}}, "structure": {"origin_choice": 2, "cell": {"a": 4.219, "c": 7.834}, "sites": [["Sc", "2a", 0.75, 0.25, 0], ["Sc", "2c", 0.25, 0.25, 0.3447], ["Sb", "2c", 0.25, 0.25, 0.72]], "relaxed_in": "r²SCAN", "starting_structure": "a measured one from the Crystallography Open Database"}, "ground_state": {"method": "r²SCAN", "program": "our DFT code", "energy_above_hull_meV_per_atom": 0, "magnetic_order": "ferromagnetic", "kind_of_order_is_decided_in_this_method": false}, "notes_on_the_results": {"notes": ["Within 1.5 eV of the Fermi level the density of states, per eV and atom and averaged over about 0.1 eV, is highest (1.59) at −0.85 eV. It stays above half of that from −1.03 to −0.63 eV. Within 1.5 eV of the Fermi level it is lowest (0.031) at the lower end of that range.", "The remaining notes are on the crystal's structure and ground state.", "The magnetic order is undecided, since the lowest states are too close to rank with confidence."]}, "run_times": {"this_property": ["Our DFT code, r²SCAN single point with density of states (6 atoms, 405 k-points, 2,304-point k-mesh for the density of states, spin-polarised): 18 s on 16 vCPUs (AMD EPYC)."]}}